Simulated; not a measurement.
{"property": "adsorption energy", "adsorbate": "MoCl5", "adsorbate_name": "molybdenum pentachloride", "adsorbate_formula": "Cl5Mo", "surface": "bare Cu₂O(111)", "series": ["Adsorption of compounds of Mo on bare Cu₂O(111), changing the ligands", "Adsorption of the compounds MCl5 on bare Cu₂O(111), changing the central atom M", "Adsorption of MoCl5 on bare oxides, changing the oxide"], "definition": "The energy of the slab with one adsorbate, less those of the relaxed clean slab and the free adsorbate, so that a negative one means binding. It has no zero-point, thermal or spin–orbit term.", "method": "Plane-wave PAW DFT, with a dipole correction and Gaussian smearing of 0.01 eV, extrapolated to none. r²SCAN+rVV10 relaxed the slabs at a cutoff of 570 eV with the Γ point. rev-vdW-DF2, RPBE-D3 and HSE06-D3 are self-consistent single points on those structures, at 510 eV. D3 is the dftd3 library's, with zero damping for RPBE and Becke–Johnson damping for HSE06. The free adsorbate is in a box, at Γ. The DFT code's cutoffs are the middle of a smooth edge, and its single points have its search for lower electronic states. Its runs with the adsorbate are spin-polarised, with the total moment held. This state may have a partly filled band, so it and the clean slab also had single points with a Γ-centred 3×3 mesh. Those move its energy in r²SCAN+rVV10 only by 0.02 eV (0% of the first value), and the first mesh's values are kept.", "slab": "The slab was cut from the bulk crystal, with 4 trilayers, of which the lowest 2 are held. Its back is bare and relaxed. Its cell has 32 O and 64 Cu, and one adsorbate on one side, which is 0.81 per nm².", "search": "The learned potential PET-MAD with D3 and another learned potential proposed poses from 208 starts and 48 further moves. DFT took a few steps in 10 trials, and went on to relax 3. The search was for the whole molecule, and didn't look for its reactions, whose products may lie much lower. Starts were put in contact, so a barrier may lie between the gas and a structure here.", "known_errors": "Against 25 measured energies of small molecules on bare MgO, TiO₂ and ZnO, r²SCAN+rVV10 passed our check. It missed them by 0.12 eV on average (20% of their mean), always binding too strongly, and changes between like cases by 0.08 eV (23%). The other methods' errors in the energies were 9% in rev-vdW-DF2, 17% in RPBE-D3, 24% in HSE06-D3 and 19% in ωB97M-V. None of those adsorbates had Cl or Mo, so this case counts as unchecked. In 76 adsorptions of molecules on silicon and, less often, its oxide and nitride, mostly weak ones, the mean differences from our values corrected to CCSD(T) were 8% (0.05 eV) for r²SCAN+rVV10, 10% for rev-vdW-DF2, 12% for ωB97M-V, 15% for RPBE-D3 and 17% for HSE06-D3. In 70 random cases, two searches that were at least as thorough as this one differed by over 0.05 eV in five (by up to 1.2 eV, or about 50%), and in a sixth only one of them found a minimum with the molecule whole. So a lower structure is missed in a few per cent or more. In 25 cases, 1.3 to 2 times the area moved the energy by 0.02 eV on average (1%), and 0.19 at most. In 27 cases on nine crystalline faces, a slab half as thick again moved it by 0.01 eV on average (1%) and 0.08 at most, but on rutile TiO₂(110) the thickness moved it by up to 0.3 eV (12%).", "notes": ["This is the stoichiometric face, whose singly bonded Cu have sunk sideways, 1.6 Å from their sites, and move easily. A face without them may be more stable, and wasn't tried.", "The energies here count from a higher, metastable form."], "doubts": ["Some of these results are doubtful; see the notes after them."], "adsorption_energy_eV": {"r²SCAN+rVV10": -4.77, "rev-vdW-DF2": -3.92, "RPBE-D3": -4.28, "HSE06-D3": -4.94}, "agreement": "The 4 functionals agree on the sign. They span 1.02 eV, or 21% of r²SCAN+rVV10's value.", "lower_product_from_another_start": {"about": "So in r²SCAN+rVV10 the whole adsorbate is at best metastable. The barrier to this wasn't calculated and may be high, and other products may lie lower.", "binding": "It is split into Cl3MoO (with O from the slab, bonded to the surface's Cu and O) and 2 × Cl (bonded to the surface's Cu). Within the adsorbate 2 Mo–Cl bonds opened. Within the slab 4 Cu–O bonds opened and 1 Cu–O bond formed.", "energy_from_the_same_zero_eV": {"r²SCAN+rVV10": -5.21, "rev-vdW-DF2": -4.49, "RPBE-D3": -5.39, "HSE06-D3": -5.11}}, "in_r²SCAN+rVV10": {"geometry": {"about": "A bond here is a distance within 0.4 Å of the sum of two covalent radii, or 0.3 Å with H.", "binding": "3 of its Cl are each bonded to 1 Cu of the surface; its Mo is bonded to 1 O of the surface.", "bonds_to_the_surface": {"adsorbate Cl (which had bonds to 1 Mo) to surface Cu (which had bonds to 1 O)": {"ang": [2.13, 2.16, 2.16], "bond_index_ICOBI": [0.41, 0.38, 0.36]}, "adsorbate Mo (which had bonds to 5 Cl) to surface O (which had bonds to 3 Cu)": {"ang": [2.0], "bond_index_ICOBI": [0.65]}}, "height_of_its_lowest_Cl_over_the_outermost_O_ang": 1.45, "its_most_changed_bonds_free_and_adsorbed_ang": {"Mo–Cl": [[2.306, 2.889], [2.235, 2.509], [2.222, 2.477], [2.235, 2.269]]}, "largest_move_in_the_slab_but_for_H_ang": {"Cu": 1.58}, "shortest_distance_to_its_periodic_images_ang": 7.01}, "parts_of_the_energy_eV": {"straining_the_slab": 1.2, "straining_the_adsorbate": 2.74, "joining_the_two_in_those_shapes": -8.71}, "rVV10's_term_within_the_whole_eV": -0.64, "bader_charges_e": {"net_on_the_adsorbate's_atoms": -0.72, "at_its_closest_bonds_before_and_after": {"adsorbate Mo (which had bonds to 5 Cl)": [2.08, 1.9], "surface O (which had bonds to 3 Cu)": [-1.08, -1.14], "adsorbate Cl (which had bonds to 1 Mo)": [-0.46, -0.57], "surface Cu (which had bonds to 1 O)": [0.32, 0.55]}}, "dipole_of_the_free_adsorbate_debye": 0.6, "shift_of_the_vacuum_level_on_adsorption_eV": 0.9, "moments_muB": {"free_adsorbate": 1.0, "clean_slab": 0.0, "slab_with_the_adsorbate": 1.0, "of_which_on_the_adsorbate_by_hirshfeld": 1.95, "largest_on_an_atom_of_the_slab": {"Cu": -0.08}}, "vibrations": {"about": "Harmonic and unscaled. The slab is fixed but for atoms bonded to the adsorbate (unless 6.5 or more times as heavy as their partner), so some modes are partly the slab's. The zero-point change is with all of it fixed. The adsorbed list has only modes with over 12% of their kinetic energy on the adsorbate, so it may lack the Mo–O stretching against the surface, in which mostly the slab's lighter atom moves. Modes against the surface are rough, and those under 100 cm⁻¹ aren't listed.", "free_per_cm": [442, 415, 394, 383, 321, 184, 177, 175, 147, 123], "adsorbed_per_cm": [395, 374, 362, 348, 338, 255, 238, 192, 184, 173, 162, 153, 138, 130, 118, 116, 102, 101], "change_of_zero_point_energy_on_adsorption_eV": 0.03}, "other_relaxed_structures": [{"binding": "4 of its Cl are each bonded to 1 Cu of the surface; its Mo is bonded to 1 O of the surface.", "closest_bonds": ["adsorbate Cl (which had bonds to 1 Mo) to surface Cu (which had bonds to 1 O), 2.15 Å", "adsorbate Cl (which had bonds to 1 Mo) to surface Cu (which had bonds to 1 O), 2.15 Å"], "energy_from_the_same_zero_eV": -4.45}], "structure": {"about": "In Å, from the slab's nearest atom, with z along the outward normal.", "cell_ang": [[11.965, 0.0, 0.0], [-5.982, 10.362, 0.0], [0.0, 0.0, 30.0]], "adsorbate": ["Mo -0.39 -0.25 1.94", "Cl -1.86 1.78 1.82", "Cl 2.03 1.31 1.72", "Cl -2.26 -1.52 2.29", "Cl 0.91 -2.35 1.82", "Cl 0.17 0.17 4.10"], "nearest_atoms_of_the_slab": ["O 0.00 0.00 0.00", "Cu 2.70 1.77 -0.25", "Cu -2.54 1.94 -0.22", "Cu 0.54 -2.95 -0.22", "Cu -1.61 -0.63 -0.61", "Cu 0.09 1.80 -0.52", "Cu 1.69 -0.61 -0.58", "Cu -3.30 -3.17 -0.25", "O -3.28 -1.41 -0.78", "Cu 3.43 -3.19 -0.29", "Cu -1.33 4.64 -0.23", "O 3.36 -1.40 -0.74", "O 3.27 -4.82 0.44", "Cu 4.69 -0.19 -0.40", "O 0.12 3.63 -0.74", "Cu 1.73 -5.37 -0.30", "Cu -4.59 -0.21 -0.40", "O -3.07 -4.80 0.47", "Cu 1.53 4.66 -0.21"]}}, "orbital_levels_from_the_vacuum_eV": {"about": "A thin slab's edges differ from a thick crystal's, and may be those of either face. An empty level within 1.2 eV of the vacuum is left out.", "r²SCAN+rVV10": {"clean_slab_over_the_whole_zone": {"highest_filled": -5.16, "lowest_empty": -4.29}, "free_adsorbate": {"highest_filled": -6.44, "lowest_empty": -5.95}, "with_the_adsorbate_on_the_mesh": {"highest_filled": -6.0, "lowest_empty": -5.92, "shares_of_those_on_the_adsorbate": [0.01, 0.02]}}, "HSE06": {"clean_slab_over_the_whole_zone": {"highest_filled": -5.8, "lowest_empty": -3.76}, "free_adsorbate": {"highest_filled": -7.36, "lowest_empty": -5.7}, "with_the_adsorbate_on_the_mesh": {"highest_filled": -6.62, "lowest_empty": -6.17, "shares_of_those_on_the_adsorbate": [0.01, 0.01]}}}, "notes_on_the_results": {"doubts": ["It counts as whole, but has 1 Mo–Cl bond stretched by over 18%, and so has gone part of the way to a reaction.", "With the adsorbate the slab has little or no gap in r²SCAN+rVV10, so the energy may depend more than usual on the cell, the mesh and the functional.", "An atom of the slab more than 5 Å from the adsorbate moved by 0.7 Å, so the value may depend on the size of the cell."]}, "runs_below": "They are those on the slab with its adsorbate, and any that ran out of memory. The references' had like inputs, and are left out with their warnings. The first steps were stopped after six on purpose, which the DFT code can call a failure.", "run_times": ["relaxations with a learned potential, and not DFT (102 atoms): 33 s on one shared H100.", "search for poses with the learned potential PET-MAD-S 1.6.0 and D3 (102 atoms): 1,155 s on 16 vCPUs (AMD EPYC).", "r²SCAN+rVV10 first steps from several poses in the DFT code, 3 runs (102 atoms): 1,554 to 2,660 s each on 8 vCPUs (Intel Xeon).", "r²SCAN+rVV10 relaxation, 2 runs (102 atoms): 158 to 1,312 s each on 8 vCPUs (Intel Xeon).", "run in the DFT code that needed more memory, 4 runs: 117 to 1,941 s each on 8 vCPUs (AMD EPYC, Intel Xeon).", "r²SCAN+rVV10 forces at displaced structures, for vibrations, in the DFT code (102 atoms): 1,781 s on 16 vCPUs (AMD EPYC).", "r²SCAN+rVV10 single point, 3 runs (102 atoms): 400 to 899 s each on 8 vCPUs (AMD EPYC, Intel Xeon).", "rev-vdW-DF2 and RPBE single points, 2 runs (102 atoms): 327 to 630 s each on 8 vCPUs (AMD EPYC, Intel Xeon).", "HSE06 single point, 2 runs (102 atoms): 4,378 to 5,770 s each on 16 vCPUs (Intel Xeon).", "run in the DFT code that needed more memory: 4,871 s on 16 vCPUs (AMD EPYC).", "ωB97M-V single point (102 atoms): 9,533 s on 32 vCPUs (AMD EPYC).", "r²SCAN+rVV10 single point (102 atoms): 499 s on 32 vCPUs (AMD EPYC)."]}